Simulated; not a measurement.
{"formula": "CrMnCoGa", "space_group": "Imm2", "property": "altermagnetism and spin splitting", "method": {"name": "r²SCAN", "program": "dft", "known_error": "Its classing of a given order agreed with a second analysis for all 137 antiferromagnets in our tests, so it is as sure as the calculated order and structure."}, "notes": ["In the calculated order, spins are opposed in all of the Cr–Mn pairs at 2.53 Å and in none of the Co–Cr pairs at 2.53 Å. The real crystal's pattern can be another.", "The remaining notes are on the crystal's structure and ground state.", "r²SCAN puts the magnetic metals Cr, Fe and Co too low in energy beside many of their compounds, so one that has been made can seem unstable, most of all where that element is among its competing phases.", "r²SCAN can give a metal moments that are too large, or that the real one lacks, and can choose the wrong order."], "caution": "The crystal's structure or ground state is in some doubt; see the notes after the results.", "structure": {"cell": {"a": 3.039, "b": 4.168, "c": 8.126}, "sites": [["Cr", "2a", 0, 0, 0], ["Mn", "2b", 0, 0.5, 0.2514], ["Co", "2b", 0, 0.5, 0.7489], ["Ga", "2a", 0, 0, 0.4911]], "relaxed_in": "r²SCAN", "starting_structure": "a calculated one from the Open Quantum Materials Database"}, "values": {"is_altermagnet": false, "largest_spin_moment_within_a_sphere_μB": 3.37}, "ground_state": {"method": "r²SCAN", "program": "dft", "energy_above_hull_meV_per_atom": 64, "magnetic_order": "antiferromagnetic", "kind_of_order_is_decided_in_this_method": false}, "notes_on_the_results": {"notes": ["It isn't an altermagnet, since a translation takes one spin's atoms to the other's, which makes the two spins' bands the same at every k-point. None of the orders that were searched is one.", "The remaining notes are on the crystal's structure and ground state.", "The crystal's relaxation began in space group F-43m with 4 atoms in the primitive cell, and didn't keep that symmetry.", "The magnetic order is undecided, since the order that was lowest in rougher runs has no final run on this structure.", "The pattern of the opposed spins is in doubt, since the order that was lowest in rougher runs seems to lack a change of structure by which the ground state gained."]}}